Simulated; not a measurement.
{"formula": "BaYSi4N7", "space_group": "P6_3mc", "property": "large polarons", "method": {"name": "r²SCAN, by Fröhlich's model and Feynman's solution of it, from the band masses, the Born charges and the vibrations at Γ", "program": "dft", "known_error": "In our tests on six simple semiconductors and halides, the electrons' coupling lay within 20% of the value that follows from measurements in five (listed by Devreese, arXiv:cond-mat/0004497) and was half of it in CuCl (whose measured phonon we took from memory), and holes, edges of d or f bands and compounds of Pb, Bi or Po weren't tested."}, "notes": ["Masses are in electron masses, at the polar phonons' energy from each band edge, and α is the Fröhlich coupling. The model leaves out short-range forces, which can trap a carrier whatever its α.", "The remaining notes are on the crystal's structure and ground state.", "The gap in r²SCAN is typically 20 to 30% too narrow, by our tests."], "values": {"electron_frohlich_coupling": 1.23, "electron_polaron_binding_meV": 94, "electron_polaron_mass_m_e": 0.64, "hole_frohlich_coupling": 2.79, "hole_polaron_binding_meV": 218, "hole_polaron_mass_m_e": 4.6, "mean_longitudinal_polar_phonon_meV": 75}, "structure": {"cell": {"a": 6.058, "c": 9.87}, "sites": [["Ba", "2b", "1/3", "2/3", 0], ["Y", "2b", "1/3", "2/3", 0.3733], ["Si", "2a", 0, 0, 0.4516], ["Si", "6c", 0.1742, 0.8258, 0.6832], ["N", "2a", 0, 0, 0.2605], ["N", "6c", 0.1524, 0.8476, 0.5113], ["N", "6c", 0.4874, 0.5126, 0.7355]], "relaxed_in": "r²SCAN", "starting_structure": "a calculated one from the Materials Project"}, "ground_state": {"method": "r²SCAN", "program": "dft", "energy_above_hull_meV_per_atom": 0, "magnetic_order": "none"}, "notes_on_the_results": {"notes": ["ε∞ is 4.88 and ε₀ is 12.4, and 1/ε∞ − 1/ε₀, as a mean over directions, is 0.124. The longitudinal polar modes that screen most lie between 29 and 129 meV. One mean stands for them only roughly.", "Electrons, at Γ: the conductivity mass is 0.51, and α uses ⟨√m⟩² = 0.49. Summed over the polar modes, α is 1.23, and with a mean phonon of 75 meV the length √(ħ/2mω) is 10.1 Å. The polaron is bound by 93.7 meV, and its mass is 0.64.", "Holes, at M: the conductivity mass is 2.0, and α uses ⟨√m⟩² = 2.5. Summed over the polar modes, α is 2.79, and with a mean phonon of 75 meV the length √(ħ/2mω) is 4.5 Å. The polaron is bound by 218 meV, and its mass is 4.6. With the band's anisotropy, the coupling adds to the polaron's mass, to first order, as α = 3.96 would in a round band. By direction and band, the masses run from about 0.81 to 9.4 or more, so one mass stands for them only roughly. So heavy a carrier, with so short a length, may really be a small polaron, which this model doesn't describe.", "Each band within 0.12 eV of an edge is calculated out to 0.4 Å⁻¹ from it, and interpolated smoothly between the calculated directions. The conductivity mass is from the carriers' mean squared speed in those bands, by Boltzmann's weights. Their kT is set to two fifths of the phonons' energy, so that a parabolic band's current would be carried at that energy.", "For the coupling and the range of masses, a band is taken as a parabola in each direction, which understates α and the polaron's mass where it flattens further out. Where it doesn't reach the phonons' energy, the parabola is fitted where it comes nearest to that, and is rough. In the coupling, a split-off band counts by its Boltzmann factor at 300 K, or is left out if it's over 0.04 eV away and flat in some direction. A polaron's mass is the conductivity mass times the factor that Feynman's whole solution gives for the ellipsoid that best fits its band."]}, "run_times": {"this_property": ["r²SCAN DFPT Γ-point phonons, permittivity and Born charges with their ground state (26 atoms, 48 k-points, further k-points of its own for the field's response): 60 s on 16 vCPUs (AMD EPYC).", "r²SCAN single point with band energies, 2 runs (26 atoms, 48 k-points): 13 s (bands at 42 k-points) and 15 s (bands at 49 k-points) on 16 vCPUs (AMD EPYC).", "r²SCAN single point with band energies (26 atoms, 48 k-points, bands at 169 k-points): 2.6 min on 4 vCPUs (Intel Xeon).", "Together these used 34 vCPU-minutes."]}}